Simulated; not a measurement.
{"formula": "Cu12Sb4S13", "space_group": "I-43m", "property": "Mössbauer parameters", "of": {"nucleus": "121Sb"}, "method": {"name": "r²SCAN", "program": "dft", "known_error": "In our tests its isomer shifts missed 16 measured ones by 0.5 mm/s on average, and its quadrupole couplings missed 83 measured ones of various elements, three of them Sb's, by 10% in the median."}, "notes": ["The parameters are for atoms at rest. Velocities are for the γ ray of 37.13 keV. The coupling is eQVzz, for the ground level's tabulated quadrupole moment Q of −543 mb (Stone, IAEA, INDC(NDS)-0833, 2021).", "The hyperfine field rests on the calculated magnetic order, leaves out its orbital and dipolar parts, and isn't given as a value. At Sb in Pd₂MnSb it was 15% too large (Phys. Rev. C 13, OSTI 7362589).", "The isomer shift is against InSb, from the density at the nucleus by a straight line that is fitted to the measured shifts of 16 sites. In our tests that line put InSb itself at +0.47 mm/s, and not at zero. How well it ranks similar crystals hasn't been tested.", "Spin–orbit coupling is left out, which can move the gradients at and beside Sb. In our tests it moved some heavy elements' by next to nothing, and Bi's in Bi₂Se₃ by over half.", "The gradients are those of the magnetic state, whose order, uneven filling of the orbitals or slight distortion can give a site a gradient or an asymmetry that the structure's symmetry forbids."], "caution": "The crystal's structure or ground state is in some doubt; see the notes after the results.", "structure": {"cell": {"a": 10.306}, "sites": [["Cu", "12d", 0.25, 0.5, 0], ["Cu", "12e", 0.2222, 0, 0], ["Sb", "8c", 0.2286, 0.2286, 0.2286], ["S", "2a", 0, 0, 0], ["S", "24g", 0.1163, 0.1163, 0.635]], "relaxed_in": "r²SCAN", "starting_structure": "a measured one from the Crystallography Open Database"}, "values": {"sites": {"Sb": {"isomer_shift_mm_per_s": -3.37, "quadrupole_coupling_mm_per_s": 10.37, "Vzz_1e21_V_per_m2": -23.6, "asymmetry": 0, "Vzz_axis": "along ⟨111⟩", "contact_hyperfine_field_T": null}}}, "ground_state": {"method": "r²SCAN", "program": "dft", "energy_above_hull_meV_per_atom": 12, "magnetic_order": "ferromagnetic"}, "notes_on_the_results": {"notes": ["At Sb the calculation gives a contact hyperfine field of +0.1 T, counted as positive along the crystal's net spin moment.", "By Löwdin's projections, Sb's valence shell holds 1.77 s and 2.63 p electrons, of which the p orbital along the axis of Vzz holds 1.08 electrons, and the two across it 0.78 each on average. These counts move charge from anions to cations, so they compare only between sites with like neighbours, and to about 0.03 electron. In our tests such counts followed large changes of a gradient, but not always those of about 10%. In a few test crystals an s electron was worth about −19 mm/s of shift, and a p electron +1.", "The remaining notes are on the crystal's structure and ground state.", "DFT often gives a metal weak moments that the real one lacks, so this one's may not be real.", "The Cu ions lie on a symmetry axis and, by a rough count from the net moment, may have their d level partly filled. Uniform strains that split it led to no clearly lower state, but no run started from a Jahn–Teller distortion that alternates from ion to ion. So r²SCAN could have missed a gap that needs such a distortion, or an order of the orbitals or charges.", "The ground state's Fermi level lies about 0.2 eV below a gap of about 1.3 eV, with 2 holes between them for every 29 atoms."]}, "run_times": {"this_property": ["r²SCAN single point with electric field gradients, 2 runs (29 atoms, spin-polarised): 61 s (5×5×5 k-mesh) and 74 s (6×6×6 k-mesh) on 16 vCPUs (AMD EPYC).", "r²SCAN single point (29 atoms, 6×6×6 k-mesh, spin-polarised): 1.9 min on 16 vCPUs (AMD EPYC).", "Together these used 66 vCPU-minutes."]}}